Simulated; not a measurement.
{"formula": "BaCuTe2O7", "space_group": "Ama2", "property": "magnetic ground state among collinear orders", "method": {"name": "r²SCAN", "program": "dft", "known_error": "On insulators without a U in our tests, it told rightly whether a magnet has a net moment or is an antiferromagnet in 124 of 135, missed measured ordered moments by 0.4 μB on average, and gave an order to 9 of 22 that really have none."}, "notes": ["The moments are spins alone, and a site's is that within a sphere whose radius is about 0.4 of its atom's shortest bond.", "A label such as O4 counts that element's sites, in the structure's order.", "The values with spin–orbit coupling rest on a further run, with no atom moved and the spins started along c. All the others leave it out."], "caution": "Some of these results are doubtful; see the notes after them.", "structure": {"cell": {"a": 5.492, "b": 15.603, "c": 7.226}, "sites": [["Ba", "4b", 0.25, 0.2094, 0], ["Cu", "4b", 0.25, 0.1317, 0.4907], ["Te", "4b", 0.25, 0.4224, 0.7407], ["Te", "4b", 0.25, 0.4289, 0.2448], ["O", "4a", 0, 0, 0.1331], ["O", "4b", 0.25, 0.3666, 0.4991], ["O", "4b", 0.25, 0.4811, 0.9737], ["O", "8c", 0.0023, 0.3435, 0.8109], ["O", "8c", 0.0072, 0.1449, 0.6878]], "relaxed_in": "r²SCAN", "starting_structure": "a measured one from the Crystallography Open Database"}, "values": {"magnetic_order": "antiferromagnetic", "kind_of_order_is_decided_in_this_method": true, "net_moment_μB_per_formula_unit": 0.0, "site_moments_μB": {"Cu": [0.67, -0.67], "O4": [0.07, -0.07], "O5": [0.06, -0.06]}, "with_spin_orbit": {"sizes_of_spin_moments_μB": {"Cu": 0.67}}, "without_it_on_the_same_k_points": {"sizes_of_spin_moments_μB": {"Cu": 0.67}}, "list_of_orders": [{"order": "the ground state's order (spins opposed in half of the Cu–Cu pairs at 4.94 Å, half at 5.85 Å and none at 7.23 Å)", "energy_meV_per_magnetic_atom": -19.0}, {"order": "spins opposed in half of the Cu–Cu pairs at 4.94 Å, half at 5.85 Å and all at 7.23 Å", "energy_meV_per_magnetic_atom": -18.0}, {"order": "spins opposed in all of the Cu–Cu pairs at 4.94 Å, half at 5.85 Å and all at 7.23 Å", "energy_meV_per_magnetic_atom": -2.4}, {"order": "spins opposed in none of the Cu–Cu pairs at 4.94 Å, half at 5.85 Å and all at 7.23 Å", "energy_meV_per_magnetic_atom": -2.3}, {"order": "parallel spins", "energy_meV_per_magnetic_atom": 0}]}, "ground_state": {"method": "r²SCAN", "program": "dft", "energy_above_hull_meV_per_atom": 0}, "notes_on_the_results": {"notes": ["By their coarse meshes of k-points, the list's energies can be several meV off.", "Spins are opposed in half of the Cu–Cu pairs at 4.94 Å and in all at 5.49 Å. The spins form (100) layers 2.7 Å apart, two up and two down.", "This is the lowest state found from nine collinear starts. The list's distances and energies, per Cu, are from rougher runs with fewer k-points, on the structure relaxed from parallel spins. With the full k-points, and relaxed only where that promised a gain, this state lies 19.0 meV per Cu below parallel spins. The list leaves out further states, from −0.1 up.", "Without a U, the gap in r²SCAN of a compound with moments on an open d shell can be several times too narrow."]}}